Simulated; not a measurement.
{"fragment": "SiClF", "formula": "SiClF", "face": "ZrSi₂(021)", "about": "Part of a network of reactions for the thermal atomic layer deposition of ZrSi2 on itself. The slab was cut from the crystal at rev-vdW-DF2's lattice (a = 3.698, b = 14.789, c = 3.674 Å), and is 8.9 Å thick, with its lowest 56% of atoms held and Si outermost. In rev-vdW-DF2 it had the lowest surface energy, by only 2.8%, of 36 endings of 9 low-index faces that aren't polar, each in its smallest cell, at chemical potentials midway between those of the film's equilibria with its two neighbouring solids. In rev-vdW-DF2's tests of this slab with Cl, CO and an adatom, a finer k-mesh than the energies' moved an energy of adsorption by up to 0.02 eV (1.3%), a wider cell (where the site was the same) by 0.03 eV (2.3%), and more held layers by 0.10 eV (7.1%), where the percentages are of those energies' mean size. By rev-vdW-DF2's static energies this ending would take up more Si even at the film's Si-poor limit, so a lone fragment here binds to a face that would probably be partly covered.", "method": "Plane-wave PAW DFT. rev-vdW-DF2 made the structures and vibrations, from starts that learned potentials proposed, and r²SCAN+rVV10, optB88-vdW and RPBE are single points on those structures. optB88-vdW is close kin to rev-vdW-DF2, so their agreement shows little, and RPBE has no dispersion, so it binds large fragments too weakly. A star marks what is adsorbed. Each fragment is alone in its cell on a clean face, where a film that grows is crowded and rough. Energies are electronic, with no zero-point energy unless they say so. The slab is Zr18Si36, with its lowest 30 atoms held, in a cell of 0.92 nm² by 25 Å, with a dipole correction. Its k-mesh is 2×2 shifted for structures and 3×3 for energies, which are extrapolated from a Gaussian smearing of 0.2 eV. Each energy had a search for lower electronic states. rev-vdW-DF2's also tested for a magnet, and the other methods have spin only where it found one. Free molecules and solids were relaxed in rev-vdW-DF2 too, in cells and meshes of their own, and each method has one cutoff for them and the slab. Atoms count as bonded within 1.22 times the sum of their covalent radii plus 0.1 Å, and hollows of different stacking aren't told apart. Wavenumbers are with the slab held still, so by the reduced mass the stretch of a bond to one of its atoms is too low, by up to about half where that atom is much the lighter.", "search": "The learned potential PET-MAD relaxed 112 starts, which were made by docking it at random sites. It then tried 64 changes to the lowest. Another learned potential relaxed 144 more starts. DFT relaxed 5 of the proposed structures.", "known_errors": ["Against 9 binding energies of H, O and small molecules on Ru, Rh and Ir, derived from measurements, the mean absolute error was 0.33 eV (29% of the mean size) in rev-vdW-DF2, 0.49 (43%) in r²SCAN+rVV10, 0.33 (29%) in optB88-vdW and 0.29 (25%) in RPBE. In rev-vdW-DF2, all of them were too strong. RPBE's error is mostly that of NH₃ and two alkanes, which it binds too weakly or not at all. In rev-vdW-DF2, 7 differences between them of over 0.2 eV (0.61 on average) were 25% off, and 100% had the right sign. So rev-vdW-DF2 missed our pass mark (0.2 eV and 25%, with differences under 50% off and 85% right in sign). Trends between faces are barely tested. No measured case had a halogen, a precursor or a large ligand, or was on Mo or a compound.", "A random 75 early fragments were searched again, about three times as hard and from another seed. In rev-vdW-DF2 that found a state over 0.1 eV lower (3% of a mean formation energy) in 6 of them, by at most 0.8 eV. The larger ones among them had had about 50 to 65 starts on PET-MAD, where later ones have 112."], "first_starts_that_became_something_else_on_PET-MAD": {"SiF* + Cl*": 14, "SiCl* + F*": 3}, "formation_energy_eV": {"reaction": "HF(g) + SiH4(g) + HCl(g) → SiClF* + 3 H2(g)", "rev-vdW-DF2": -2.87, "r²SCAN+rVV10": -3.06, "optB88-vdW": -2.89, "RPBE": -2.21, "range": "0.85 eV, 31% of their mean size (0.19 eV without RPBE)", "signs": "agree"}, "in_rev-vdW-DF2": {"bonded": "Si to 2 Si and 1 Zr", "bonds_to_the_slab_Å": {"Si2–Si(s)": [2.39, 2.39], "Si2–Zr(s)": [3.33]}, "own_bonds_Å": {"F1–Si2": 1.62, "Si2–Cl3": 2.09}, "bader_charge_e": -0.21, "bader_charges_e": {"F1": -0.88, "Si2": 1.41, "Cl3": -0.74}, "work_function_eV": {"clean": 4.95, "with_it": 5.22}, "d_band_centre_of_the_bonded_atoms_when_clean_eV": 1.29, "largest_move_of_a_slab_atom_Å": 0.12, "wavenumbers_cm-1": "39 70 107 112 156 272 291 488 800", "poses_and_their_eV_above_it_on_the_structures_mesh": [["Si to 2 Si and 1 Zr", 0.0], ["Si to 2 Si and 1 Zr", 0.06], ["Si to 2 Si and 2 Zr; Cl to 1 Zr", 0.1]], "structure_Å": "F1 0.00 0.00 2.08; Si2 1.10 -0.73 1.14; Cl3 2.38 -1.60 2.54; Zr(s) 2.95 -1.98 -1.34; Si(s) 2.24 0.63 -0.46; Si(s) 0.27 -2.31 -0.46"}, "run_times": ["a search for a fragment's poses with the learned potential PET-MAD (57 atoms): 261 s on 16 vCPUs (AMD EPYC).", "relaxations with a learned potential, and not DFT (57 atoms): 18 s on one shared H100.", "rev-vdW-DF2 relaxation of a slab, 6 runs (54 to 57 atoms): 18 to 95 s each on 16 vCPUs (AMD EPYC, Intel Xeon).", "rev-vdW-DF2 single point on a slab, with a search for lower electronic states, 4 runs (54 to 57 atoms): 11 to 179 s each on 16 vCPUs (AMD EPYC, Intel Xeon).", "r²SCAN+rVV10 single point on a slab, with a search for lower electronic states, 2 runs (54 to 57 atoms): 45 to 105 s each on 16 vCPUs (AMD EPYC, Intel Xeon).", "optB88-vdW single point on a slab, with a search for lower electronic states, 2 runs (54 to 57 atoms): 44 to 50 s each on 16 vCPUs (Intel Xeon).", "RPBE single point on a slab, with a search for lower electronic states, 2 runs (54 to 57 atoms): 16 to 23 s each on 16 vCPUs (AMD EPYC).", "rev-vdW-DF2 force constants of an adsorbate by finite differences in the DFT code (57 atoms): 165 s on 16 vCPUs (AMD EPYC)."]}